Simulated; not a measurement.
{"formula": "RhIrPt2", "space_group": "P4/nmm", "property": "relaxed structure and formation energy", "method": {"name": "r²SCAN", "program": "dft", "known_error": "On alloys and other crystals with few anions or none in our tests, it missed measured formation enthalpies by 0.05 eV per atom and volumes by 1.5% on average. Its competing phases and elements may have used any of our builds. Put on one zero, their energies agreed within 0.13 meV per atom in nine of ten, but about one magnetic run in fifty ended in another state."}, "notes": ["A learned potential took the relaxation's first steps, and DFT finished it. No distortion of lower symmetry was looked for, except any that an order of spins or orbitals brings, so the crystal may be unstable against one.", "The values with spin–orbit coupling rest on a further run, with no atom moved. All the others leave it out.", "The hull is built from a list of measured and predicted phases of these elements, in the same method. Most of those were relaxed by a learned potential and then loosely by DFT, which in a few left the potential's cell as it was.", "In our tests the cohesive energies of 22 transition metals missed by 0.4 eV per atom on average, and a compound carries its elements' errors in proportion.", "The states at the Fermi level are averaged over about 0.1 eV.", "A label such as Pt1 counts that element's sites, in the structure's order.", "The formation energy is relative to fcc Rh, fcc Ir and fcc Pt.", "Our list of phases has no other structure of this formula, so none was compared."], "values": {"formation_energy_eV_per_atom": -0.015, "energy_above_hull_meV_per_atom": 11, "cohesive_energy_eV_per_atom": 6.0, "band_gap_eV": 0.0, "states_at_fermi_level_per_eV_per_atom": 1.22, "unenhanced_sommerfeld_coefficient_mJ_per_K2_per_mol_of_atoms": 2.88, "density_g_per_cm3": 19.45, "volume_Å3_per_atom": 14.62, "magnetic_order": "none", "formation_energy_with_spin_orbit_eV_per_atom": -0.014, "band_gap_with_spin_orbit_eV": 0.0, "states_at_fermi_level_with_spin_orbit_per_eV_per_atom": 1.18, "dimensions_of_bonding": 3, "is_polar": false, "nearest_neighbours_Å": {"Rh–Ir": 2.69, "Ir–Pt": 2.71, "Pt–Pt": 2.74}, "neighbours": {"Rh": "4 Ir at 2.69 Å and 8 Pt (4 at 2.74 and 4 at 2.81 Å) [cuboctahedron]", "Ir": "4 Rh at 2.69 Å, 4 Pt at 2.71 Å and 4 Ir at 2.74 Å [cuboctahedron]", "Pt1": "8 Pt (4 at 2.74 and 4 at 2.79 Å) and 4 Rh at 2.81 Å [cuboctahedron]", "Pt2": "4 Ir at 2.71 Å, 4 Rh at 2.74 Å and 4 Pt at 2.79 Å [cuboctahedron]"}, "shortest_distances_of_other_pairs_Å": {"Rh–Rh": 3.87}, "lowest_mixture_of_other_formulas": [{"formula": "RhPt4", "space_group": "I4/m", "share_of_atoms": 0.553, "formation_energy_eV_per_atom": -0.02, "structure_is_from": "Alexandria"}, {"formula": "Rh2IrPt", "space_group": "P4/mmm", "share_of_atoms": 0.231, "formation_energy_eV_per_atom": -0.05, "structure_is_from": "our own calculations"}, {"formula": "RhIr8", "space_group": "I4/mmm", "share_of_atoms": 0.216, "formation_energy_eV_per_atom": -0.012, "structure_is_from": "Alexandria"}], "energy_above_that_mixture_meV_per_atom": 11}, "structure": {"origin_choice": 2, "cell": {"a": 3.871, "c": 7.806}, "sites": [["Rh", "2c", 0.25, 0.25, 0.2387], ["Ir", "2a", 0.75, 0.25, 0], ["Pt", "2b", 0.75, 0.25, 0.5], ["Pt", "2c", 0.25, 0.25, 0.7578]], "relaxed_in": "r²SCAN", "before_relaxation": {"source": "a calculated one from the Alexandria database", "space_group": "P4/nmm", "origin_choice": 2, "cell": {"a": 3.91, "c": 7.852}, "sites": [["Rh", "2c", 0.25, 0.25, 0.2395], ["Ir", "2a", 0.75, 0.25, 0], ["Pt", "2b", 0.75, 0.25, 0.5], ["Pt", "2c", 0.25, 0.25, 0.7576]]}}, "notes_on_the_results": {"notes": ["No lower state came from starting with parallel or opposed spins."]}, "run_times": {"relaxation_and_ground_state": ["The learned potential PET-MAD, first guess at the structure, which DFT may not use (8 atoms): 16 s on 4 vCPUs (Intel Xeon).", "r²SCAN single point, 20 runs: from 10 s (8 atoms, 384 k-points, light settings) to 1.8 min (16 atoms, 196 k-points, spin-polarised, light settings) on 4 vCPUs (Intel Xeon), summing to 10 min.", "r²SCAN single point, 2 runs (16 atoms, spin-polarised, light settings): 10 s (150 k-points) and 34 s (192 k-points) on 16 vCPUs.", "r²SCAN relaxation (8 atoms, 300 k-points, 5 steps): 25 s on 4 vCPUs (Intel Xeon).", "r²SCAN relaxation (8 atoms, 810 k-points, 4 steps): 8 s on 16 vCPUs (AMD EPYC).", "r²SCAN single point with band energies (8 atoms, 384 k-points, bands at 175 k-points): 30 s on 4 vCPUs (Intel Xeon).", "r²SCAN single point with density of states (8 atoms, 216 k-points, 1,728-point k-mesh for the density of states): 24 s on 4 vCPUs (Intel Xeon).", "r²SCAN+SOC single point with density of states (8 atoms, 216 k-points, 1,728-point k-mesh for the density of states): 20 s on 16 vCPUs (Intel Xeon).", "Together these used 66 vCPU-minutes."]}}